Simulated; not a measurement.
{"film": "amorphous In–Ga–Zn oxide (In:Ga:Zn = 2:2:1)", "defect": "one F in place of an O", "series": "F atoms in place of O in amorphous In–Ga–Zn oxide (In:Ga:Zn = 2:2:1), from site to site", "method": "Plane-wave PAW DFT in our DFT code, at the one k-point (¼, ¼, ¼) and at the film's own fixed lattice. r²SCAN found the structures, with the middle of a smooth cutoff at 330 eV in the searches and then at 540 eV. HSE06, DD-PBE0 and HISS are single points at those structures, at 510 eV. DD-PBE0 has 1/ε∞ = 0.278 of exact exchange, by the film's calculated ε∞, and HISS is a double range-separated hybrid. An even number of electrons was relaxed without spin, and then tested for a lower magnetic state in r²SCAN, but not in the hybrids. \"HSE06, relaxed\" is no single point, but has each structure converged again in HSE06. At each charge DFT relaxed starting structures about the site. Where a first round of those gave a form of the wanted sort, with an even number of electrons, a learned potential proposed more. The lowest form of that sort was taken, which needn't be the lowest in the cell. Where hops were searched, it then settled, step by step, into any lower minimum that it reaches with its charge kept, either over less than 0.2 eV or, if that minimum is no hop away, by a way no higher than its lowest hop. The film wasn't annealed about it. At +1 it's the ion F⁻ at the chosen O's site, or within 2.5 Å of it. At −1, r²SCAN searched for a form that traps two further electrons on metals, of which one lies within 4.2 Å of that site or of the ion. Where there is none, or the level (+1/−1) lies over the conduction edge, it's a shallow donor as far as this search shows, and any such trap is at most metastable. Its starts had the ion at or beside its site, so that form and level are for an ion that has had no time to diffuse away. Parting into a neutral vacancy and a distant ion is often lower, and is estimated apart, where both were calculated. That adds the vacancy's formation energy to that of the added ion that is its cell's lowest in r²SCAN, with no interaction or barrier. Charge 0 wasn't searched, since all three traps of one electron that we tested gave it to the band in a larger cell. A formation energy has the Fermi level at the same method's conduction edge, counts F from ½F₂ and O from ½O₂ at rest, and has Kumagai and Oba's correction for a charge's images. A level (q/q′) is the Fermi level at which those charges' lowest forms tie. Unless they say otherwise, levels are counted from the same method's conduction edge in the perfect cell, with its atoms at rest, so a positive one is in the band. The valence edge is that cell's highest filled level, and a level under it means that the holes would rather be in the band. Two charges' forms may lie at different places, and what is calculated from both then includes the energy of that move. The edges are from a 2×2×2 mesh through Γ. Electrons that spread over more than a quarter of the atoms are the band's, and give no value. Atoms' charges and spins, lengths and harmonic wavenumbers are r²SCAN's, the last with all but the defect's own atoms held. A free energy adds the ideal gases, those atoms' modes and an O₂'s spin states, less the chosen O's three modes for each O of the film that those atoms include or replace, and no other change in the film's vibrations or edges. To see whether the glass itself had relaxed, each of r²SCAN's forms was undone and relaxed, which can miss a gain. A form one hop away wasn't, and may include one. It's the end of a hop that was recorded, and others may end lower. In, Ga and Zn count as bonded to O, F or N within 2.65, 2.35 and 2.5 Å, and to Cl within 0.35 more. Two anions are bonded within 2.1 Å, or 2.3 with Cl. A metal's count of O leaves out an added O₂. Its bond to O is broken or made if it passes that length by 0.15 Å on both sides. Coordinates are in Å from the middle of the defect's anions, or from the O that has most of a lone hole, as are a form's distances to the chosen site and to other forms. The film's change leaves out any atom that is added or taken out, with its bonds.", "film's_making": "The film is modelled by 8 cubic, periodic and stoichiometric cells of 168 atoms, with no surface and no hydrogen of their own. A learned potential cooled each from a melt, at 10 K/ps from 1,900 to 700 K, at no pressure. r²SCAN relaxed the cells to zero pressure, though a cube keeps a shear stress of about 1 GPa, and aged them: it put a vacancy (neutral, and +2) or a proton at each O, or a hydride beside each metal atom, relaxed, undid that and relaxed again, and kept any form that was over 0.04 eV lower with no O–O or metal–metal bond. A wider search can still find lower ones. A sputtered or ALD film isn't made so, and its structure may differ.", "known_errors": "At 30 sites of ten such defects in three compositions, r²SCAN's search was repeated with up to twice the starts and other random shakes. Of their 55 forms, 51 kept their energy within 0.05 eV. The other four differed by 0.3 to 0.5 eV (20 to 35% of r²SCAN's mean gap), two each way, so a search can miss a lower form. The two that fell were among the five traps beside F or Cl, so the level (+1/−1) may well be too high, there by 0.15 eV. In cells four times as large, relaxed again in r²SCAN at the lower cutoff and with no new search, 55 formation energies moved by 0.13 eV, and 39 levels by 0.12 (root mean squares; both about 9% of that gap). Those of charged added O, of two holes and of two trapped electrons moved by up to 0.5. At the same structures, 16 r²SCAN levels differed in VASP by 0.04 eV, and 47 formation energies by 0.08 (root mean squares; 3 and 6% of that gap). From each method's conduction edge, 27 two-electron levels of added O, and of N, F or Cl in an O's place, lay on average 0.60 eV higher in r²SCAN than in the RPA with G₀W₀'s edge, and 0.42 higher in HSE06 (20 and 14% of G₀W₀'s gap). DD-PBE0's and HISS's differed from the RPA's by 2 and 4% of it (root mean squares).", "lab_check": "No energy or level of this defect in an amorphous film was compared with a measurement, so those and their trends with composition are unchecked. In crystals, the enthalpies of making ZnF₂ and GaF₃ from their metals' oxides and F₂, with O₂ given off, were compared with measured ones, at 298 K and with r²SCAN's harmonic modes. HSE06's were 2.5% off (0.05 eV for each F; a root mean square), within our bar of 0.2 eV, r²SCAN's and DD-PBE0's 3%, and HISS's 6%. In crystalline In₂O₃ and ZnO, r²SCAN's search found no form that traps further electrons. That agrees with measured films of In₂O₃ and (Mg,Zn)O, in which F is a shallow donor, though most of their F gives no carrier. HSE06's gap of amorphous InGaZnO₄ is 21% under measured ones, and DD-PBE0's and HISS's are 8 to 9% over.", "cell": {"atoms": "In28 Ga28 Zn14 O98", "side_Å": 12.84, "film's_density_g/cm³": 5.88}, "site": "cell 3, site 73 (In2GaZn), an O that was chosen at random, apart from its cell's others", "that_O_in_the_perfect_film": {"its_metals_(and_how_many_O_each_has)": "Ga at 1.93 Å (5 O), In at 2.09 Å (6 O), Zn at 2.15 Å (5 O), In at 2.15 Å (6 O)", "Bader_charge_e": -1.29, "electron's_potential_energy_over_the_mean_at_O_eV": 0.17, "atoms_within_3.5_Å_of_it_xyz": "O 0.00 0.00 0.00; Ga -0.37 0.87 1.68; In -1.87 -0.87 -0.34; Zn 1.50 1.47 -0.44; In 1.43 -1.59 0.27; O -1.84 -0.39 1.83; O 0.48 2.43 0.99; O 2.79 0.16 0.25; O 1.15 0.22 2.62; O -1.46 -0.34 -2.46; O -0.33 -2.90 0.17; O 1.05 -1.84 -2.04; O 1.45 1.00 -2.41; Ga 0.29 -0.45 -3.00; O -0.61 2.78 -1.83"}, "cell's_gap_eV": {"r²SCAN": 1.36, "HSE06": 2.49, "DD-PBE0": 3.46, "HISS": 3.41, "HSE06, relaxed": 2.51}, "calculated_static_permittivity_in_the_correction": 12.5, "charges": [{"charge": "+1", "starting_structures": "23, of which 1 went to another place or bonding", "it_is": "a fluoride ion", "its_anions": [{"atom": "F", "its_metals_(and_how_many_O_each_has)": "Ga at 2.11 Å (4 O), In at 2.19 Å (5 O), In at 2.21 Å (5 O), Zn at 2.42 Å (4 O)", "Bader_charge_e": -0.8}], "from_the_chosen_site_Å": 0.08, "film's_change": {"furthest_move": "Zn by 0.28 Å"}, "atoms_within_3.5_Å_xyz": "F 0.00 0.00 0.00; Ga -0.44 1.00 1.81; In -1.98 -0.88 -0.30; In 1.47 -1.62 0.34; Zn 1.74 1.65 -0.37; O -1.81 -0.32 1.79; O 0.41 2.38 0.94; O -1.44 -0.26 -2.29; O 2.73 0.16 0.34; O -0.41 -2.75 0.23; O 1.04 -1.77 -1.92; O 1.01 0.21 2.67; O 1.43 1.07 -2.30; Ga 0.29 -0.38 -2.90; O -0.67 2.87 -1.81", "its_own_atoms'_wavenumbers_cm⁻¹": [369, 326, 285], "formation_energy_eV": {"r²SCAN": -1.17, "HSE06": -0.95, "DD-PBE0": -0.56, "HISS": -0.64, "HSE06, relaxed": -0.93}, "of_which_the_images'_correction_in_r²SCAN_eV": 0.11, "to_add_for_a_free_energy_eV": {"against": "1 bar of F₂ and 0.2 bar of O₂"}}, {"charge": "−1", "starting_structures": "61, of which 38 shared their charge with a band, or had no bond to hold it", "it_is": "a fluoride ion, with two electrons trapped near it", "its_anions": [{"atom": "F", "its_metals_(and_how_many_O_each_has)": "In at 2.08 Å (5 O), Ga at 2.13 Å (5 O), In at 2.22 Å (5 O)", "Bader_charge_e": -0.79}], "trapped_electrons": {"of_the_highest_filled_level": "Ga with 3 O has 23% (and gains 0.67 e), In with 4 O has 16% (and gains 0.50 e)", "closest_of_those_metals": "Ga–In at 2.60 Å, against 3.18 in the perfect film"}, "from_the_chosen_site_Å": 0.24, "film's_change": {"furthest_move": "O by 2.38 Å", "move_over_0.5_Å": "2 O, 2 In, 1 Ga and 2 Zn", "bonds_broken": "1 In–O, 2 Ga–O and 1 Zn–O", "bonds_made": "2 In–O and 2 Ga–O"}, "atoms_within_3.5_Å_xyz": "F 0.00 0.00 0.00; In 1.40 -1.50 0.37; Ga -0.54 1.35 1.55; In -2.19 -0.23 -0.27; O -1.66 1.86 0.06; O -1.84 -0.16 1.87; O 0.93 -1.61 -1.96; O 2.67 0.32 0.30; Zn 1.96 1.93 -0.45; O -1.58 0.02 -2.31; O 0.94 0.52 2.58; Ga 0.16 -0.17 -2.84; O 0.69 2.66 0.93; O 1.30 1.30 -2.32; O -0.15 -2.96 0.31", "its_own_atoms'_wavenumbers_cm⁻¹": [480, 276, 257], "trapped_electrons'_Kohn–Sham_level_from_the_conduction_edge_eV": {"r²SCAN": -0.63, "HSE06": -1.29, "DD-PBE0": -2.18, "HISS": -1.92, "HSE06, relaxed": -1.37}, "formation_energy_eV": {"r²SCAN": 0.57, "HSE06": 0.36, "DD-PBE0": -0.07, "HISS": -0.08, "HSE06, relaxed": 0.3}, "of_which_the_images'_correction_in_r²SCAN_eV": 0.09, "to_add_for_a_free_energy_eV": {"against": "1 bar of F₂ and 0.2 bar of O₂"}}], "between_the_charges'_forms_in_r²SCAN_Å": {"+1 and −1": 0.2}, "levels_from_the_conduction_edge_eV": {"(+1/−1)": {"r²SCAN": 0.87, "HSE06": 0.65, "DD-PBE0": 0.25, "HISS": 0.28, "HSE06, relaxed": 0.62}}, "stablest_of_these_charges_at_the_conduction_edge,_before_any_hop": {"r²SCAN": "+1", "HSE06": "+1", "DD-PBE0": "+1", "HISS": "+1", "HSE06, relaxed": "+1"}, "those_methods_agree_on_it": true, "notes": ["At charge −1, the film doesn't go back once the defect is undone, but in r²SCAN stays 1.84 eV over where it began.", "In r²SCAN, HSE06, DD-PBE0, HISS and relaxed HSE06 it's a shallow donor here, unless the ion can leave its site behind, and this form at −1 is at most metastable."], "note_on_the_runs": "A run of rough relaxations has up to four, with the time of all and the steps of the longest.", "run_times": ["rough r²SCAN relaxations of a search, in our DFT code, 33 runs (168 atoms): 69 to 3,831 s each on 4 vCPUs (AMD EPYC, AMD EPYC 9755, Intel Xeon).", "relaxations with a learned potential, and not DFT (168 atoms): 8 s on one shared H100.", "r²SCAN relaxation and single point, in our DFT code, 4 runs (168 atoms): 226 to 338 s each on 8 vCPUs (AMD EPYC, AMD EPYC 9755, Intel Xeon).", "single points in HSE06, DD-PBE0, HISS, with the search for lower states, in our DFT code, 2 runs (168 atoms): 39 to 58 s each on one H100.", "HSE06 relaxation and single point, in our DFT code, 2 runs (168 atoms): 24 to 25 s each on one H100.", "r²SCAN force constants by finite differences, in our DFT code, 3 runs (168 atoms): 257 to 328 s each on 8 vCPUs (AMD EPYC, AMD EPYC 9755, Intel Xeon).", "the molecule F₂ in each method, with its modes, in our DFT code (2 atoms): 147 s on 8 vCPUs (AMD EPYC).", "the molecule O₂ in each method, in our DFT code (2 atoms): 53 s on one H100.", "rough r²SCAN relaxations of a search, in our DFT code (168 atoms): 45 s on 8 vCPUs (AMD EPYC).", "single points in HSE06, DD-PBE0, HISS, with the search for lower states, in our DFT code (168 atoms): 45 s on one H200.", "HSE06 relaxation and single point, in our DFT code (168 atoms): 24 s on one H200.", "single points in r²SCAN, HSE06, DD-PBE0, HISS, with the search for lower states, in our DFT code (168 atoms): 126 s on one H200.", "single points in HSE06, with the search for lower states, in our DFT code (168 atoms): 35 s on one H200."]}